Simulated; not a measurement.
{"formula": "LiYGa4", "space_group": "P-6m2", "property": "optical response and colour of a metal", "method": {"name": "r²SCAN", "program": "dft", "known_error": "In our tests on 21 metals, its reflectance near 633 nm missed the measured one by 4 percentage points in the median, but by 19 to 28 in copper, TiN and AuAl₂, and in an earlier test by 38 in VN."}, "notes": ["The spectrum is that of independent particles, without local fields or spin–orbit coupling. The free electrons' damping isn't calculated, but taken as 0.1 eV. The transitions between bands are smeared by 0.1 eV, and their lifetimes, which would smooth peaks and dips, are left out.", "A reflectance is a flat surface's at normal incidence, and the colour is that of its mirror reflection in daylight. They and ε are means over polarisations. The film is free-standing and has that mean ε, and the sunlight is AM1.5G. The sphere is far smaller than the wavelength, and a value for a range is a mean over photon energy. The dip is the lowest clear local minimum from 390 to 750 nm, and its place is only rough.", "The lowest plasmon is taken as the first energy at which ε₁ rises through zero with an ε₂ under 2, or under 5 if that zero is sharp. The strongest peak of energy loss can lie far higher. Over 8 eV ε₁ often grazes zero, so the plasmon can be many eV wide, and another zero could have counted. Its energy hasn't been tested against measurement."], "structure": {"cell": {"a": 4.297, "c": 6.911}, "sites": [["Li", "1a", 0, 0, 0], ["Y", "1b", 0, 0, 0.5], ["Ga", "2h", "1/3", "2/3", 0.1891], ["Ga", "2i", "2/3", "1/3", 0.2769]], "relaxed_in": "r²SCAN", "starting_structure": "a measured one from the Crystallography Open Database"}, "values": {"unscreened_plasma_energy_of_free_electrons_eV": 1.8, "least_unscreened_plasma_energy_over_polarisations_eV": 1.66, "polarisation_of_plasmon_and_onset": "across c", "lowest_plasmon_eV": 14.04, "interband_onset_eV": null, "reflectance_percent": {"450 nm": 59, "550 nm": 58, "633 nm": 62, "650 nm": 62}, "permittivity_at_633_nm": {"ε1": 4.2, "ε2": 37}, "dip_in_reflectance": {"wavelength_nm": 480, "reflectance_percent": 57}, "interband_ε2": {"0.5 eV": 7.2, "0.75 eV": 7.3, "1 eV": 9.6, "1.25 eV": 23, "1.5 eV": 41, "2 eV": 35, "3 eV": 25, "5 eV": 7.9}, "colour_CIELAB": {"L*": 81, "a*": 2, "b*": 0, "C*": 2}, "sunlight_absorbed_by_an_opaque_piece_percent": 42, "daylight_through_a_10_nm_film_percent": 14, "width_of_hyperbolic_range_eV": 0.0, "absorption_of_a_small_sphere_in_water_um2_per_um3": {"400 to 700 nm": 8.5, "700 to 1350 nm": 1.7}, "mean_interband_ε2_from_800_to_2500_nm": 17}, "ground_state": {"method": "r²SCAN", "program": "dft", "energy_above_hull_meV_per_atom": 0, "magnetic_order": "none"}, "notes_on_the_results": {"notes": ["The free electrons' plasma energy is 1.80 eV (1.9 across c and 1.7 along c). The plasmon is given for light polarised across c, where the crystal conducts best. That polarisation's ε₁ first rises through zero at 0.30 eV, but with an ε₂ of 21 that is too damped to count as a plasmon. The lowest zero that is sharp, or has little loss, is the plasmon at 14.04 eV.", "Up to 8 eV, the mean ε₂ of the transitions between bands has a local peak of 44 at 1.7 eV. For light polarised across c, the ε₂ of the transitions between bands is already over 1 at 0.3 eV, the lowest energy that is looked at, so no onset is given. A clear window, in which it stays under 1 just above the plasmon, is looked for only where the plasmon lies under 5 eV.", "At 633 nm, by axis, ε is 7.4 + 37i across c and −2.2 + 37i along c. Depending on the polarisation, it reflects 61% across c and 64% along c, a contrast of 3 points.", "The absorption of a small sphere of it in water has no strong, clear peak between 0.5 and 5 eV, but rises to 56 μm² per μm³ by 5 eV. The sphere's plasmon needs ε₁ near −3.5 and a small ε₂.", "From 2.23 eV to 2.61 eV, ε₁ is negative for one polarisation and positive for another, and that is the widest of several such stretches. But to count as hyperbolic it has to be larger in size than ε₂ in both, and no such range is 0.05 eV wide. Within that stretch it comes nearest at 2.38 eV, where ε is 6.7 + 30i across c and −7.1 + 30i along c."]}, "run_times": {"this_property": ["r²SCAN single point with independent-particle optics (6 atoms, 700 k-points, 38 empty bands): 23 min on 4 vCPUs (AMD EPYC)."]}}